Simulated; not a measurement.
{"formula": "SrY2AgAu2In3", "space_group": "Amm2", "property": "plasma frequency and Fermi velocity", "method": {"name": "r²SCAN", "program": "The DFT code and BoltzTraP2 26.3.1", "known_error": "In our tests on 28 metals, its plasma frequencies missed the measured ones by 13% in the median and were mostly too high, most of all in the magnets Fe and FeSn, at 1.7 and 2.6 times the measured."}, "notes": ["BoltzTraP2 interpolated the bands from 175 irreducible k-points. The sums over the Fermi surface are at 300 K, without spin–orbit coupling. The plasma frequency is Drude's, unscreened. All electrons are taken to have one mean free path λ, which isn't calculated. Correlations that make electrons heavier are left out."], "values": {"plasma_frequency_eV": 3.57, "rms_fermi_velocity_1e5_m_per_s": 5.4, "resistivity_times_mean_free_path_1e-16_ohm_m2": 21.8, "lowest_plasma_frequency_eV": 2.52, "highest_plasma_frequency_eV": 4.98, "resistivity_times_mean_free_path_along_best_axis_1e-16_ohm_m2": 11.7, "resistivity_times_mean_free_path_along_worst_axis_1e-16_ohm_m2": 38.7}, "structure": {"cell": {"a": 3.885, "b": 13.881, "c": 7.962}, "sites": [["Sr", "2a", 0, 0, 0], ["Y", "4d", 0, 0.2032, 0.3885], ["Ag", "2a", 0, 0, 0.5886], ["Au", "4e", 0.5, 0.1742, 0.0952], ["In", "2b", 0.5, 0, 0.3341], ["In", "4e", 0.5, 0.1318, 0.7215]], "relaxed_in": "r²SCAN", "starting_structure": "a calculated one from the Open Quantum Materials Database"}, "ground_state": {"method": "r²SCAN", "program": "dft", "energy_above_hull_meV_per_atom": 34, "magnetic_order": "none"}, "notes_on_the_results": {"notes": ["The plasma frequency is 4.98 eV along a, 2.66 along b and 2.52 along c, with a root mean square of 3.57. On their own k-mesh, these sums have 0.40 states per eV and atom at the Fermi level.", "The resistivity times λ is 11.7 × 10⁻¹⁶ Ω m² along a, 37.6 along c and 38.7 along b, with a harmonic mean of 21.8."]}, "run_times": {"this_property": ["r²SCAN single point with band energies (9 atoms, 210 k-points, bands at 72 k-points): 40 s on 4 vCPUs (AMD EPYC).", "r²SCAN single point with band energies, 2 runs (9 atoms, 210 k-points): 20 s (bands at 175 k-points) and 38 s (bands at 320 k-points) on 16 vCPUs (AMD EPYC).", "BoltzTraP2, band interpolation and Boltzmann transport, 2 runs (9 atoms, 6 bands): 6 s (72 irreducible k-points) and 6 s (175 irreducible k-points) on 4 vCPUs (AMD EPYC).", "Together these used 19 vCPU-minutes."]}}